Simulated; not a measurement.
{"formula": "La6PtAs2Se3", "space_group": "C2/m", "property": "magnetic ground state among collinear orders", "method": {"name": "r²SCAN+rVV10", "program": "dft", "known_error": "On metals with no moment on V to Ni or in an f shell in our tests, it told rightly whether a magnet has a net moment or is an antiferromagnet in 4 of 7, gave moments to 7 of 18 that have no magnetic order, and made weak magnets' moments several times too large. Its competing phases and elements may have used any of our builds. Put on one zero, their energies agreed within 0.13 meV per atom in nine of ten, but about one magnetic run in fifty ended in another state."}, "notes": ["The moments are spins alone, and a site's is that within a sphere whose radius is about 0.4 of its atom's shortest bond.", "A label such as La1 counts that element's sites, in the structure's order.", "The values with spin–orbit coupling rest on a further run, with no atom moved and the spins started along c. All the others leave it out.", "The polarisation is averaged over about 0.1 eV."], "caution": "Some of these results are doubtful; see the notes after them.", "values": {"magnetic_order": "ferromagnetic", "kind_of_order_is_decided_in_this_method": false, "net_moment_μB_per_formula_unit": 0.73, "magnetisation_T": 0.025, "site_moments_μB": {"La1": 0.04, "La3": 0.07}, "spin_polarisation_at_fermi_level_percent": 0, "with_spin_orbit": {"net_spin_moment_μB_per_formula_unit": 0.44}, "without_it_on_the_same_k_points": {"net_spin_moment_μB_per_formula_unit": 0.64}, "list_of_orders": [{"order": "parallel spins", "energy_meV_per_magnetic_atom": 0}, {"order": "no moments", "energy_meV_per_magnetic_atom": 2.0}]}, "structure": {"cell": {"a": 18.927, "b": 4.279, "c": 8.713, "beta": 103.38}, "sites": [["La", "4i", 0.1651, 0, 0.0882], ["La", "4i", 0.1685, 0, 0.5783], ["La", "4i", 0.4985, 0, 0.7617], ["Pt", "2a", 0, 0, 0], ["As", "4i", 0.3333, 0, 0.6658], ["Se", "2c", 0, 0, 0.5], ["Se", "4i", 0.3318, 0, 0.167]], "relaxed_in": "r²SCAN+rVV10", "starting_structure": "a calculated one from the Alexandria database"}, "ground_state": {"method": "r²SCAN+rVV10", "program": "dft", "energy_above_hull_meV_per_atom": 41}, "notes_on_the_results": {"notes": ["By their coarse meshes of k-points, the list's energies can be several meV off.", "The magnetic order is undecided, since the lowest states are too close to rank with confidence. One of them has no moments, and the values are for another. The pairs that Se bridges at over 140° are La–Se–La at 6.20 Å (179°) and 6.26 Å (180°). DFT often gives a metal weak moments that the real one lacks, so this one's may not be real.", "No state is clearly lower than this one, of those found from seven collinear starts. The list's distances and energies, per magnetic atom, are from rougher runs with fewer k-points, on the structure relaxed from parallel spins. With the full k-points, and relaxed only where that promised a gain, the best other state lies 1.9 meV per magnetic atom higher. Most of the moment lies outside the spheres of the atoms that count as magnetic, so these energies aren't couplings between those atoms' spins. One rougher run, whose opposed spins are slight within the atomic spheres, ended 0.8 meV per magnetic atom below parallel spins, and isn't counted among the other states. The atoms that count as magnetic here are 2/3 of the La."]}}